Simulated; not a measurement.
{"series": "Core levels of the products of the adsorption of the hydrides of Ge, As, Se and Br on bare Cu(100)", "what_changes": "the element", "about": "These values are gathered from the members' own records, and the series may have further members that aren't given here. A pair of members is compared in the methods that have both. The methods disagree on it if two put it in opposite orders, each by more than any stated margin, and it's otherwise too close to tell if one is within that margin. Signs are counted likewise. A percentage is null where the mean size is within the margin. Agreement between methods doesn't show that they're right.", "quantities": [{"quantity": "shift of the named atom's line from the free molecule's, in eV", "methods_and_checks": ["Plane-wave PAW DFT in VASP 6.6.1, as the difference of total energies with and without a core hole, corrected on a surface for the hole's periodic images. Each functional takes the same structure, which r²SCAN+rVV10 in our DFT code relaxed, mostly from a learned potential's proposal. Each element's binding energies are tied to one measured line, so the functionals' agreement on their size shows little, and it's their changes between members that test them. The runs have a frozen core, and on our test molecules r²SCAN's 2p shifts of Al, Si, P and S were on average 6 to 7% larger than all-electron PySCF's, by up to 0.6 eV, and some metals' were off by as large a share or more. A small shift whose initial- and final-state parts nearly cancel can be off by a larger one. A member with unlike atoms of an element gives the sort that its note names. Unless the quantity names an element, that atom can be of another element from one member to the next, as the one that binds comes first. Outside metals each face has its own zero, its vacuum level, so a change of binding energy between faces includes that of their potentials, and spectra wouldn't show it as it stands. Members can differ in their site and coverage, and their own records have the known errors."], "members": [{"member": "GeH4", "note": "3d5/2 of Ge in GeH3, bonded to 3 H, and to 4 Cu of the surface; counted from free GeH4's Ge bonded to 4 H; its sort is unchecked against measurements", "r²SCAN": -2.67, "RPBE": -2.79, "PBEsol": -2.53}, {"member": "HBr", "note": "3d5/2 of Br, bonded to 4 Cu of the surface; counted from free HBr's Br bonded to H", "r²SCAN": -3.64, "RPBE": -3.77, "PBEsol": -3.5}], "agreement": {"margin": 0.1, "all methods": {"on_each_member's_sign": {"agree": 2, "disagree": 0}, "on_each_pair's_order": {"agree": 1, "disagree": 0}}, "RPBE against r²SCAN": {"on_each_member's_sign": {"agree": 2, "disagree": 0}, "on_each_pair's_order": {"agree": 1, "disagree": 0}, "mean_difference": -0.125, "mean_absolute_difference_as_percent_of_the_mean_size": 4.0, "mean_absolute_difference_in_changes_between_members_as_percent_of_their_mean_size": 1.0}, "PBEsol against r²SCAN": {"on_each_member's_sign": {"agree": 2, "disagree": 0}, "on_each_pair's_order": {"agree": 1, "disagree": 0}, "mean_difference": 0.14, "mean_absolute_difference_as_percent_of_the_mean_size": 4.4, "mean_absolute_difference_in_changes_between_members_as_percent_of_their_mean_size": 0.0}}}, {"quantity": "shift from the substrate's own line, of a surface atom that the species has changed, in eV", "methods_and_checks": ["Plane-wave PAW DFT in VASP 6.6.1, as the difference of total energies with and without a core hole, corrected on a surface for the hole's periodic images. Each functional takes the same structure, which r²SCAN+rVV10 in our DFT code relaxed, mostly from a learned potential's proposal. Each element's binding energies are tied to one measured line, so the functionals' agreement on their size shows little, and it's their changes between members that test them. The runs have a frozen core, and on our test molecules r²SCAN's 2p shifts of Al, Si, P and S were on average 6 to 7% larger than all-electron PySCF's, by up to 0.6 eV, and some metals' were off by as large a share or more. A small shift whose initial- and final-state parts nearly cancel can be off by a larger one. A member with unlike atoms of an element gives the sort that its note names. Unless the quantity names an element, that atom can be of another element from one member to the next, as the one that binds comes first. Outside metals each face has its own zero, its vacuum level, so a change of binding energy between faces includes that of their potentials, and spectra wouldn't show it as it stands. Members can differ in their site and coverage, and their own records have the known errors."], "members": [{"member": "GeH4", "note": "2p3/2 of surface Cu bonded to H and 8 Cu, and to Ge of the species; its sort is unchecked against measurements", "r²SCAN": 0.16, "RPBE": 0.16, "PBEsol": 0.17}, {"member": "HBr", "note": "2p3/2 of surface Cu bonded to H and 8 Cu, and to Br of the species", "r²SCAN": -0.09, "RPBE": -0.1, "PBEsol": -0.09}], "agreement": {"margin": 0.1, "all methods": {"on_each_member's_sign": {"agree": 1, "disagree": 0, "too_close_to_tell": 1}, "on_each_pair's_order": {"agree": 1, "disagree": 0}}, "RPBE against r²SCAN": {"on_each_member's_sign": {"agree": 1, "disagree": 0, "too_close_to_tell": 1}, "on_each_pair's_order": {"agree": 1, "disagree": 0}, "mean_difference": -0.005, "mean_absolute_difference_as_percent_of_the_mean_size": 4.0, "mean_absolute_difference_in_changes_between_members_as_percent_of_their_mean_size": 4.0}, "PBEsol against r²SCAN": {"on_each_member's_sign": {"agree": 1, "disagree": 0, "too_close_to_tell": 1}, "on_each_pair's_order": {"agree": 1, "disagree": 0}, "mean_difference": 0.005, "mean_absolute_difference_as_percent_of_the_mean_size": 4.0, "mean_absolute_difference_in_changes_between_members_as_percent_of_their_mean_size": 4.0}}}]}